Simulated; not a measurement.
{"formula": "CsSrTaS4", "space_group": "P2_1/m", "property": "electric field gradients and quadrupole couplings", "method": {"name": "r²SCAN+rVV10", "program": "dft", "known_error": "In our tests on 74 crystals, 83 quadrupole couplings of various elements lay typically 10% from the measured ones, and within 25% four times in five, though small ones can be far off."}, "notes": ["The gradients are for atoms at rest. Vzz is the tensor's principal value of largest size. A coupling is the size of eQVzz/h, for the isotope's tabulated quadrupole moment Q (Stone, IAEA, INDC(NDS)-0833, 2021). A site's number counts its element's sites in the structure's order.", "Spin–orbit coupling is left out, which can move the gradients at and beside Ta. In our tests it moved some heavy elements' by next to nothing, and Bi's in Bi₂Se₃ by over half.", "The remaining notes are on the crystal's structure and ground state.", "The gap in r²SCAN+rVV10 is typically 20 to 30% too narrow, by our tests."], "values": {"sites": {"Cs": {"Vzz_1e21_V_per_m2": 3.97, "asymmetry": 0.51, "isotope": "133Cs", "quadrupole_coupling_size_MHz": 0.329, "highest_NQR_line_MHz": 0.069}, "Sr": {"Vzz_1e21_V_per_m2": 4.04, "asymmetry": 0.42, "isotope": "87Sr", "quadrupole_coupling_size_MHz": 29.8, "highest_NQR_line_MHz": 4.9}, "Ta": {"Vzz_1e21_V_per_m2": -9.43, "asymmetry": 0.53, "isotope": "181Ta", "quadrupole_coupling_size_MHz": 723, "highest_NQR_line_MHz": 150}, "S1": {"Vzz_1e21_V_per_m2": -1.5, "asymmetry": 0.66, "Vzz_axis": "towards a neighbouring Ta", "isotope": "33S", "quadrupole_coupling_size_MHz": 2.51, "highest_NQR_line_MHz": 1.34}, "S2": {"Vzz_1e21_V_per_m2": 1.29, "asymmetry": 0.47, "Vzz_axis": "at 80° to its shortest bond (to Ta)", "isotope": "33S", "quadrupole_coupling_size_MHz": 2.17, "highest_NQR_line_MHz": 1.12}, "S3": {"Vzz_1e21_V_per_m2": -1.2, "asymmetry": 0.65, "Vzz_axis": "at 12° to its shortest bond (to Ta)", "isotope": "33S", "quadrupole_coupling_size_MHz": 2.02, "highest_NQR_line_MHz": 1.08}}}, "structure": {"cell": {"a": 6.946, "b": 6.957, "c": 9.456, "beta": 108.3}, "sites": [["Cs", "2e", 0.2199, 0.25, 0.4344], ["Sr", "2e", 0.2697, 0.25, 0.9524], ["Ta", "2e", 0.7094, 0.25, 0.823], ["S", "2e", 0.9052, 0.25, 0.0643], ["S", "2e", 0.9062, 0.25, 0.6713], ["S", "4f", 0.5038, 0.006, 0.2172]], "relaxed_in": "r²SCAN+rVV10", "starting_structure": "a calculated one from the Alexandria database"}, "ground_state": {"method": "r²SCAN+rVV10", "program": "dft", "energy_above_hull_meV_per_atom": 0, "magnetic_order": "none"}, "notes_on_the_results": {"notes": ["By Löwdin's projections, S1's p orbital along the axis of Vzz holds 1.49 electrons, and the two across it 1.57 each on average; S2's p orbital along the axis of Vzz holds 1.57 electrons, and the two across it 1.54 each on average; S3's p orbital along the axis of Vzz holds 1.49 electrons, and the two across it 1.56 each on average. These counts move charge from anions to cations, so they compare only between sites with like neighbours, and to about 0.03 electron. In our tests an imbalance of under 0.2 electron followed the gradient poorly."]}, "run_times": {"this_property": ["r²SCAN+rVV10 single point with electric field gradients (14 atoms, 90 k-points): 11 s on 16 vCPUs (AMD EPYC).", "r²SCAN+rVV10 single point (14 atoms, 90 k-points): 9 s on 16 vCPUs (AMD EPYC).", "Together these used 5.3 vCPU-minutes."]}}